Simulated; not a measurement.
{"formula": "CuGaSnS4", "space_group": "I-4", "property": "refractive index and optical absorption", "method": {"name": "r²SCAN by independent particles, moved to HSE06's gap, without excitons, local fields, phonons or spin–orbit coupling", "program": "dft", "known_error": "In our tests on 54 crystals with direct gaps over 1.2 eV, it missed the refractive index measured below the gap by 3% on average, while Abbe numbers were about a quarter too high, and absorption near the edge was often only half the measured."}, "notes": ["The onsets share the error of HSE06's gap. In our tests on 80 compounds of Cu or Ag, HSE06 missed the measured gap by 0.35 eV on average, and was usually too narrow.", "The remaining notes are on the crystal's structure and ground state.", "r²SCAN puts Cu's and Ag's filled d levels too high, so such a compound's gap is typically 0.6 to 1.1 eV too narrow, and can close."], "caution": "Some of these results are doubtful; see the notes after them.", "values": {"refractive_index_at_long_wavelengths": 2.58, "electronic_permittivity": 6.67, "refractive_index_at_589_nm": 2.99, "refractive_index_at_589_nm_by_polarisation": {"across c": 3.06, "along c": 2.84}, "birefringence_at_long_wavelengths": 0.079, "birefringence_at_589_nm": 0.224, "abbe_number": null, "onset_of_direct_absorption_at_1_per_μm_eV": 2.12, "onset_above_band_gap_eV": 0.03, "onset_of_direct_absorption_at_10_per_μm_eV": 2.69, "direct_absorption_at_589_nm_per_μm": 0.7, "efficiency_of_an_ideal_solar_cell_0.5_μm_thick_by_direct_absorption_percent": 19.7}, "structure": {"cell": {"a": 5.425, "c": 10.465}, "sites": [["Cu", "2a", 0, 0, 0], ["Ga", "2c", 0, 0.5, 0.25], ["Sn", "2b", 0, 0, 0.5], ["S", "8g", 0.2387, 0.2416, 0.8676]], "relaxed_in": "r²SCAN", "starting_structure": "a calculated one, made by putting other elements into a structure from the Materials Project or the Crystallography Open Database and relaxing it with the learned potential PET-OMat"}, "ground_state": {"method": "r²SCAN", "program": "dft", "energy_above_hull_meV_per_atom": 32, "magnetic_order": "none"}, "notes_on_the_results": {"notes": ["Every transition is moved up by 0.81 eV, which makes the least direct gap 2.09 eV, as in HSE06. That is also its band gap.", "The transition across r²SCAN's least direct gap, at Γ, is allowed: its Kane energy 2|p|²/m is 3.03 eV, as a mean over polarisations (4.5 across c and 0.00 along c). That is summed over the 2 transitions within about 0.03 eV of the lowest. Another strong transition lies only 0.10 eV higher, and isn't counted.", "Some polarisation reaches 1 per μm at 2.10 eV, and at 2.21 eV all of them do, a spread of 0.10 eV. By axis, it is first reached at 2.10 eV across c and 2.21 eV along c.", "Up to 9 eV, the mean ε₂, smoothed, has 5 peaks, of which the lowest in energy and the most prominent are 7.7 at 3.0 eV, 4.4 at 4.2 eV, 7.1 at 5.9 eV and 8.9 at 7.0 eV.", "Light of 589 nm lies above the direct gap, so the index there is the real part of a complex one, which we haven't tested and which can change fast with the wavelength. The mean index rises by 0.3336 from 656 to 486 nm, for an Abbe number of 6.0, which doesn't count, since the crystal absorbs at or near those wavelengths.", "Sunlight (AM1.5G) offers 12.6 mA/cm² above the band gap of 2.09 eV, of which a film 500 nm thick on a mirror, with no reflection at its front, absorbs 12.0. With only the radiative loss of a perfect absorber with that gap, a film's efficiency would be 19.7%."]}, "run_times": {"this_property": ["HSE06 single point with band energies (7 atoms, 5×5×5 k-mesh, bands at 5 k-points): 32 s on 16 vCPUs (AMD EPYC).", "r²SCAN single point with independent-particle optics, 2 runs (7 atoms, 5×5×5 k-mesh): 11 s (1 k-point for the optics, 11 empty bands) and 72 s (30 empty bands) on 4 vCPUs (AMD EPYC).", "Together these used 14 vCPU-minutes."]}}